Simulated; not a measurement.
{"material": "amorphous Ti₆₃Bi₁₅Si₁₃Nb₉ oxide", "family": "optical oxide films and glasses", "design": {"base": "Ti", "second": "Si", "second_percent": 13, "third": "Nb", "third_percent": 9, "fourth": "Bi", "fourth_percent": 15}, "nominal_atomic_percent": {"Bi": 5.05, "Nb": 3.03, "O": 66.33, "Si": 4.38, "Ti": 21.21}, "method": "One cell of this glass, which learned potentials quenched from the melt and DFT then relaxed. One cell's values scatter about the glass's. Springs kept the hot anions from pairing. So fast a quench leaves more disorder than a real glass has, and the composition may really crystallise or unmix. VASP then calculated the cells in r²SCAN+rVV10 at one k-point, without spin. A cell counts as relaxed if no force is over 0.15 eV/Å. A learned potential proposes how the ions follow a strain or a field, and directions in which it slides are pinned. That can leave one cell's modulus a fifth too high. The moduli are Voigt's averages, an upper bound. Neighbours are counted within 1.32 times the cation's usual distance to its three nearest anions, and their means are over the cations. The mean bond length averages each kind of bond's median. The formation energy is from the elements' crystals and molecules, whose runs had their own cutoff and k-meshes, with no correction. The electrons' responses are plain r²SCAN's. ε∞ and the Born charges are from our DFT code, by perturbation theory on a 3×3×3 mesh, and the ions' part of κ from its r²SCAN+rVV10 forces at one k-point. For the charges and the ions' part, our DFT code first relaxed each cell's atoms and volume again, in r²SCAN+rVV10. ε∞, the other values and any relaxed structure shown are of the cells as VASP had relaxed them. The spectrum is VASP's, of independent electrons on a 2×2×2 mesh, with the empty bands raised by HSE06's shift. Tauc's line is fitted where α is 30,000 to 200,000 per cm, and no gap is given where it ends well below the cells' lowest transitions. The index is at 633 nm, from our DFT code's ε∞, with that spectrum's dispersion.", "check_against_measurements": {"summary": "Against measurements on dense films and bulk glasses of oxides and oxynitrides, this method's mean error, and its root-mean-square error in a change, were: density 1% low and 5% (45 cases); Young's modulus 18% low and 21% (29 cases); index 1% high and 3% (34 cases); dielectric constant κ 3% low and 37% (76 cases); Tauc gap 13% low and 23% (31 cases, and 1 with no value). Over amorphous materials of all sorts, they were 1% high and 2% for 50 bond lengths, and 1% high and 13% for 53 coordination numbers. No formation energy or thermal conductivity was compared. Those cases had ε∞, the Born charges and the forces from VASP, so the index and κ with our DFT code's haven't been compared with measurements.", "properties": {"density": {"bar": "met", "least_change_taken_as_resolved": "12%"}, "Young's modulus": {"bar": "missed, with an error in a change of 21% (23% among films), against a bar of 11% and 64% for predicting no change", "least_change_taken_as_resolved": "26%"}, "refractive index": {"bar": "missed, with an error in a change of 4.1% among films, against a bar of 3.5% and 19% for predicting no change", "least_change_taken_as_resolved": "7%"}, "dielectric constant κ": {"bar": "missed, with an error in a change of 37% (45% among films), against a bar of 15% and 90% for predicting no change", "least_change_taken_as_resolved": "57%"}, "Tauc gap": {"bar": "missed, with an error in a change of 23%, against a bar of 9% and 39% for predicting no change", "least_change_taken_as_resolved": "26%"}, "mean bond length": {"bar": "missed, with an error in a change of 2.7% among films, against a bar of 2% and 22% for predicting no change", "least_change_taken_as_resolved": "4%"}, "mean coordination number": {"bar": "missed, with an error in a change of 13% (15% among films), against a bar of 10% and 69% for predicting no change", "least_change_taken_as_resolved": "17%"}}}, "atoms_in_the_cell": {"Bi": 5, "Nb": 3, "O": 67, "Si": 5, "Ti": 21}, "density_g_per_cm3": 4.518, "youngs_modulus_gpa": 102.913, "mean_coordination": 5.471, "mean_bond_length_angstrom": 1.977, "formation_energy_ev_per_atom": -2.97, "static_dielectric_constant": 23.821, "refractive_index": 2.251, "tauc_gap_ev": 3.936, "bulk_modulus_gpa": 81.504, "shear_modulus_gpa": 39.902, "electronic_dielectric_constant": 4.787, "hse06_gap_between_levels_at_gamma_ev": 3.701, "failures": [], "structure_from_the_learned_potential": {"cubic_cell_side_angstrom": 10.904, "positions_angstrom": {"Bi": [[1.251, 4.942, 8.103], [9.583, 2.793, 9.669], [5.942, 4.079, 3.843], [10.492, 0.373, 1.281], [0.171, 0.828, 4.861]], "Nb": [[2.005, 6.516, 5.307], [1.089, 9.135, 7.648], [3.756, 9.89, 0.861]], "O": [[9.667, 5.191, 0.356], [5.573, 7.615, 7.849], [0.869, 1.732, 0.181], [4.081, 1.269, 6.712], [4.39, 2.879, 0.126], [5.533, 6.69, 2.573], [6.111, 5.42, 10.71], [3.005, 8.478, 5.372], [3.594, 6.353, 9.499], [3.012, 6.129, 3.741], [6.914, 8.76, 1.992], [8.82, 4.133, 6.312], [0.555, 9.825, 3.121], [7.885, 6.5, 1.715], [7.691, 6.027, 4.393], [5.909, 7.996, 4.932], [4.92, 9.887, 6.571], [3.741, 5.251, 1.194], [9.561, 1.694, 5.959], [7.535, 10.445, 5.822], [7.367, 5.675, 8.293], [4.439, 7.873, 0.557], [0.495, 9.157, 9.336], [1.11, 5.043, 5.8], [10.02, 5.028, 8.698], [7.031, 2.139, 6.727], [8.025, 9.344, 8.133], [8.766, 4.082, 2.473], [7.536, 3.388, 9.676], [2.315, 3.925, 10.099], [8.315, 7.384, 6.719], [1.931, 10.816, 7.202], [10.419, 9.581, 6.523], [3.244, 8.836, 8.159], [8.921, 7.267, 9.734], [7.667, 2.754, 4.343], [1.212, 7.352, 7.076], [1.883, 2.145, 5.476], [10.262, 8.478, 1.249], [10.279, 1.654, 3.03], [3.696, 6.201, 6.432], [5.418, 0.966, 4.606], [2.978, 1.199, 9.069], [4.41, 9.895, 9.971], [3.273, 0.841, 1.012], [9.041, 1.96, 0.751], [10.205, 6.306, 2.808], [6.181, 4.925, 6.063], [4.009, 2.543, 3.02], [1.995, 9.601, 0.432], [6.41, 7.973, 10.08], [0.708, 2.737, 8.013], [5.855, 0.357, 8.373], [8.842, 0.964, 8.862], [0.569, 6.648, 10.047], [2.764, 0.136, 4.144], [8.841, 8.499, 4.177], [7.523, 10.443, 0.024], [3.047, 3.617, 7.466], [5.182, 4.305, 8.67], [1.789, 7.212, 1.462], [6.544, 2.579, 2.008], [4.369, 3.505, 5.283], [3.498, 8.89, 2.601], [8.056, 0.27, 2.502], [5.502, 0.003, 1.61], [0.879, 7.78, 4.338]], "Si": [[7.057, 10.326, 1.579], [9.972, 6.069, 9.924], [9.168, 5.497, 1.881], [8.297, 2.648, 5.856], [6.64, 4.633, 9.331]], "Ti": [[3.983, 10.698, 8.106], [0.796, 8.138, 0.234], [6.053, 0.64, 6.259], [8.407, 2.27, 2.442], [7.824, 5.608, 6.263], [4.465, 4.545, 6.842], [6.314, 7.019, 0.857], [2.262, 9.369, 3.864], [7.499, 10.82, 9.15], [4.474, 7.917, 9.383], [2.146, 1.957, 7.321], [2.542, 2.094, 10.581], [3.714, 1.685, 4.76], [7.526, 7.612, 8.612], [4.897, 1.905, 1.608], [3.444, 6.793, 2.083], [4.654, 8.147, 6.248], [3.942, 4.71, 10.405], [10.372, 8.114, 3.142], [8.686, 9.138, 6.123], [7.012, 7.506, 3.592]]}}, "structure_relaxed_by_dft": {"cubic_cell_side_angstrom": 10.918, "positions_angstrom": {"Bi": [[1.264, 4.97, 8.151], [9.615, 2.8, 9.706], [6.046, 4.125, 3.848], [10.521, 0.348, 1.304], [0.197, 0.831, 4.873]], "Nb": [[1.992, 6.512, 5.32], [1.124, 9.131, 7.634], [3.745, 9.895, 0.864]], "O": [[9.645, 5.195, 0.354], [5.6, 7.643, 7.85], [0.871, 1.725, 0.158], [4.111, 1.3, 6.712], [4.404, 2.906, 0.145], [5.52, 6.724, 2.592], [6.125, 5.44, 10.715], [2.959, 8.495, 5.39], [3.601, 6.371, 9.495], [3.011, 6.143, 3.75], [6.919, 8.764, 1.98], [8.827, 4.142, 6.325], [0.53, 9.835, 3.153], [7.854, 6.499, 1.723], [7.648, 6.011, 4.401], [5.894, 7.997, 4.965], [4.916, 9.926, 6.531], [3.758, 5.306, 1.173], [9.598, 1.691, 6.009], [7.543, 10.457, 5.815], [7.372, 5.692, 8.3], [4.445, 7.903, 0.557], [0.562, 9.151, 9.327], [1.111, 5.039, 5.835], [10.031, 5.041, 8.707], [7.051, 2.126, 6.749], [8.048, 9.365, 8.131], [8.705, 4.081, 2.47], [7.55, 3.388, 9.676], [2.334, 3.944, 10.11], [8.329, 7.398, 6.729], [1.986, 10.828, 7.234], [10.456, 9.583, 6.516], [3.289, 8.811, 8.08], [8.933, 7.281, 9.743], [7.709, 2.733, 4.365], [1.226, 7.333, 7.102], [1.905, 2.152, 5.491], [10.281, 8.494, 1.258], [10.292, 1.653, 3.049], [3.714, 6.212, 6.424], [5.43, 0.993, 4.586], [3.037, 1.235, 9.072], [4.341, 9.881, 9.958], [3.282, 0.844, 0.987], [9.058, 1.961, 0.766], [10.186, 6.304, 2.794], [6.204, 4.888, 6.081], [3.954, 2.522, 3.006], [1.949, 9.66, 0.495], [6.415, 7.988, 10.09], [0.743, 2.725, 8.072], [5.863, 0.32, 8.365], [8.862, 0.978, 8.859], [0.571, 6.642, 10.091], [2.767, 0.133, 4.149], [8.834, 8.483, 4.193], [7.536, 10.453, 0.001], [3.049, 3.638, 7.463], [5.182, 4.316, 8.683], [1.793, 7.254, 1.5], [6.54, 2.539, 2.052], [4.38, 3.529, 5.256], [3.513, 8.909, 2.612], [8.074, 0.246, 2.487], [5.5, 10.909, 1.582], [0.85, 7.751, 4.342]], "Si": [[7.06, 10.332, 1.556], [9.98, 6.076, 9.944], [9.135, 5.49, 1.879], [8.328, 2.637, 5.884], [6.65, 4.638, 9.338]], "Ti": [[3.993, 10.71, 8.085], [0.813, 8.145, 0.261], [6.058, 0.652, 6.235], [8.404, 2.243, 2.454], [7.833, 5.617, 6.294], [4.475, 4.549, 6.828], [6.309, 7.052, 0.849], [2.256, 9.386, 3.872], [7.514, 10.849, 9.143], [4.493, 7.925, 9.386], [2.175, 1.971, 7.344], [2.546, 2.104, 10.582], [3.72, 1.725, 4.751], [7.541, 7.635, 8.616], [4.879, 1.901, 1.62], [3.469, 6.812, 2.119], [4.618, 8.176, 6.289], [3.966, 4.722, 10.413], [10.37, 8.103, 3.161], [8.702, 9.156, 6.137], [6.987, 7.53, 3.618]]}}, "run_times": ["r²SCAN response to a field in our DFT code, 8 runs (98 to 101 atoms): 29 to 36 s each on one H100.", "r²SCAN+rVV10 relaxation in our DFT code, 4 runs (98 to 101 atoms): 49 to 175 s each on 8 vCPUs (AMD EPYC, Intel Xeon).", "r²SCAN+rVV10 force constants in our DFT code, along moves proposed by the learned potential PET-MAD-S 1.6, 4 runs (98 to 101 atoms): 170 to 213 s each on 8 vCPUs (AMD EPYC, Intel Xeon)."]}